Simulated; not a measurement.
{"formula": "AgFe3(SO4)2(OH)6", "space_group": "R-3m", "property": "electronic permittivity and Born charges", "method": {"name": "HSE06 perturbation theory, with the ions held, on the structure from r²SCAN+U (U = 2.5 eV on Fe), in its magnetic order and averaged over that order's domains", "program": "dft", "known_error": "In our tests of HSE06 on 15 magnetic insulators, beside four in which it gave no value or didn't finish, the electronic permittivity was typically 6% from the measured one, and no crystal's mean error was much over 10%, except in two compounds of Eu, whose values were 20 and 51% too high, but no tested crystal was molecular or hydrogen-bonded."}, "notes": ["The indices and the reflectance, at normal incidence, hold well below the gap and above the vibrations, and the polarisability is by Clausius and Mossotti's relation. A single permittivity is a mean over directions, and the single index and the reflectance follow from the mean electronic permittivity. The principal indices are listed lowest first, and the birefringence is their spread.", "Tensors have x along a and y in the plane of a and b, and a Born tensor is that of the atom at its site's listed position, with a row for each direction of the field. An element's sites are numbered in the structure's order.", "The structure's stability wasn't tested in HSE06.", "The remaining notes are on the crystal's structure and ground state.", "In our tests on oxides, the gap in r²SCAN with a U missed measured ones by 0.5 eV on average, and was about as often too wide as too narrow.", "r²SCAN+U can choose the wrong magnetic order, or give one to a crystal that really has none."], "caution": "The crystal's structure or ground state is in some doubt; see the notes after the results.", "structure": {"cell": {"a": 7.374, "c": 16.433}, "sites": [["Ag", "3a", 0, 0, 0], ["Fe", "9d", 0.5, 0, 0.5], ["H", "18h", 0.1377, 0.8623, 0.5571], ["S", "6c", 0, 0, 0.3132], ["O", "6c", 0, 0, 0.4025], ["O", "18h", 0.1097, 0.8903, 0.7166], ["O", "18h", 0.1252, 0.8748, 0.1325]], "relaxed_in": "r²SCAN+U (U = 2.5 eV on Fe)", "starting_structure": "a measured one from the Crystallography Open Database"}, "values": {"electronic_permittivity": 3.29, "refractive_index": 1.81, "principal_refractive_indices": [1.765, 1.839, 1.839], "birefringence": 0.074, "reflectance_below_the_gap": 0.084, "electronic_polarisability_Å3_per_formula_unit": 26.7, "electronic_permittivity_tensor": [[3.38, 0, 0], [0, 3.38, 0], [0, 0, 3.12]], "born_charges_e": [{"site": "Ag", "mean": 1.45, "tensor": [[1.31, 0, 0], [0, 1.31, 0], [0, 0, 1.73]]}, {"site": "Fe", "mean": 3.78, "tensor": [[3.55, 0, 0], [0, 4.56, 0.16], [0, -0.16, 3.22]]}, {"site": "H", "mean": 0.58, "tensor": [[0.71, -0.24, -0.2], [-0.24, 0.44, 0.12], [-0.38, 0.22, 0.58]]}, {"site": "S", "mean": 4.03, "tensor": [[4.02, 0, 0], [0, 4.02, 0], [0, 0, 4.06]]}, {"site": "O1", "mean": -1.72, "tensor": [[-1.3, 0, 0], [0, -1.3, 0], [0, 0, -2.58]]}, {"site": "O2", "mean": -1.7, "tensor": [[-2.08, 0.67, -0.76], [0.67, -1.3, 0.44], [-0.6, 0.34, -1.72]]}, {"site": "O3", "mean": -1.78, "tensor": [[-1.69, -0.6, 0.1], [-0.6, -2.39, -0.06], [0.21, -0.12, -1.26]]}]}, "measured": ["Measured: refractive index 1.8895 (argentojarosite, at 589 nm)."], "ground_state": {"method": "r²SCAN+U", "program": "dft", "energy_above_hull_meV_per_atom": 0, "magnetic_order": "antiferromagnetic"}, "notes_on_the_results": {"notes": ["The remaining notes are on the crystal's structure and ground state.", "A non-collinear magnetic order, of which none was calculated, is likely to be lower.", "In its magnetic order, a distortion shifts atoms by up to 0.06 Å, which is averaged out in the structure that is given."]}, "run_times": {"this_property": ["HSE06 single point (52 atoms, 12 k-points, spin-polarised): 58 s on 16 vCPUs (Intel Xeon).", "HSE06 DFPT permittivity and Born charges with their ground state (52 atoms, 12 k-points, further k-points of its own for the field's response, spin-polarised): 24 min on 32 vCPUs (Intel Xeon).", "Together these used 13 vCPU-hours."]}}